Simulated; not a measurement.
{"formula": "LaCuZn", "space_group": "Pnma", "property": "electric field gradients and quadrupole couplings", "method": {"name": "r²SCAN", "program": "dft", "known_error": "In our tests on 74 crystals, 83 quadrupole couplings of various elements lay typically 10% from the measured ones, and within 25% four times in five, though small ones can be far off."}, "notes": ["The gradients are for atoms at rest. Vzz is the tensor's principal value of largest size. A coupling is the size of eQVzz/h, for the isotope's tabulated quadrupole moment Q (Stone, IAEA, INDC(NDS)-0833, 2021)."], "caution": "Some of these results are doubtful; see the notes after them.", "structure": {"cell": {"a": 7.317, "b": 4.568, "c": 7.479}, "sites": [["La", "4c", 0.0209, 0.25, 0.2046], ["Cu", "4c", 0.306, 0.25, 0.9159], ["Zn", "4c", 0.1826, 0.25, 0.5859]], "relaxed_in": "r²SCAN", "starting_structure": "a calculated one from the Alexandria database"}, "values": {"sites": {"La": {"Vzz_1e21_V_per_m2": -4.99, "asymmetry": 0.18, "isotope": "139La", "quadrupole_coupling_size_MHz": 24.8, "highest_NQR_line_MHz": 5.31}, "Cu": {"Vzz_1e21_V_per_m2": 5.14, "asymmetry": 0.04, "Vzz_axis": "at 74° to its shortest bond (to Zn)", "isotope": "63Cu", "quadrupole_coupling_size_MHz": 27.3, "highest_NQR_line_MHz": 13.7}, "Zn": {"Vzz_1e21_V_per_m2": 2.67, "asymmetry": 0.26, "isotope": "67Zn", "quadrupole_coupling_size_MHz": 7.88, "highest_NQR_line_MHz": 2.34}}}, "ground_state": {"method": "r²SCAN", "program": "dft", "energy_above_hull_meV_per_atom": 7, "magnetic_order": "none"}, "notes_on_the_results": {"notes": ["Among the atoms of Cu, Vzz lies along 2 different directions.", "By Löwdin's projections, Cu's d orbitals hold 9.73 electrons, and dxy + dx²−y² − (dxz + dyz)/2 − dz² is +0.01, with z along the axis of Vzz. These counts move charge from anions to cations, so they compare only between sites with like neighbours, and to about 0.03 electron. A positive imbalance makes Vzz more positive, but uneven p orbitals, which aren't counted, often outweigh it.", "At La and Zn, a coarser mesh of k-points may change the gradient by up to a quarter, or by 0.04 × 10²¹ V/m² where it is small."]}, "run_times": {"this_property": ["r²SCAN single point with electric field gradients (12 atoms, 720 k-points): 26 s on 16 vCPUs (Intel Xeon).", "r²SCAN single point with electric field gradients (12 atoms, 350 k-points): 76 s on 4 vCPUs (Intel Xeon).", "r²SCAN single point (12 atoms, 350 k-points): 1.7 min on 4 vCPUs (Intel Xeon).", "Together these used 19 vCPU-minutes."]}}